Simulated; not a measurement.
{"property": "capture of carriers at a defect's level", "host": "monoclinic HfO₂", "formula": "HfO2", "space_group": "P2_1/c", "defect": "Ba on a site of Hf next to N on a site of O", "symbol": "Ba_Hf–N_O", "level": "(+1/0)", "lies_on": "site 2 of O's 2 kinds (3 Hf at a mean 2.08 Å in the crystal)", "method": "Every value is calculated by DFT, and not measured, in our plane-wave PAW DFT code. Each is under its method's name: the screened hybrid HSE06; DD-r²SCAN, which is r²SCAN with a share of 1/ε∞ = 0.22 of unscreened exact exchange; the middle-range hybrid HISS; or plain r²SCAN, whose gap is too narrow. The cell has 144 sites, on r²SCAN's lattice, with one mean-value k-point and smooth cutoffs centred on 510 eV (HSE06 and HISS) and 540 eV (DD-r²SCAN and r²SCAN). Each charge's start came from a search of many sites, shapes and spins in r²SCAN and HSE06, on an earlier build. HSE06 relaxed those starts. To find two states that a downhill path joins, one charge's structure is then given the other charge and relaxed. Each method relaxed both states at those spins, and followed each along the line through the minima, with closed shells kept unpolarised. Lower electronic states were searched for at both minima's structures, and not at the other points. The points take a looser SCF tolerance than the default, which moved a test's energy by under 0.2 meV. Where the carrier leaves its orbital on the defect, the difference of the two curves is extended as a straight line. Levels have Kumagai and Oba's correction (Phys. Rev. B 89, 195205), and count from that method's own band edges. The ions beyond the cell are added, as a second vibration that a point charge displaces, to the relaxation energies, Huang–Rhys factors, light, barriers and cross-sections. Cross-sections follow Alkauskas, Yan and Van de Walle (Phys. Rev. B 90, 075202), on each method's anharmonic curves. All take HSE06's electron–phonon coupling with the bands within 26 meV of the edge, uncorrected for the cell's charge, and a point charge's Sommerfeld factor at HSE06's harmonic mean mass. That analysis is by our own code. There is no spin–orbit coupling, dispersion term, vibrational entropy or narrowing of the gap by vibrations.", "lab_check": {"result": "This kind missed most of the marks that were set before it was compared with measurements. Only its levels passed. The figures are HSE06's, mostly for Si, Ge and GaN, and no gate oxide or silicon nitride was checked.", "levels": "Passed in HSE06 and DD-r²SCAN, and missed in the other two. 55 of 57 were found, and missed by 0.13 eV on average (10% of the gap), and by up to 0.67. DD-r²SCAN's missed by 0.13, HISS's by 0.18 and r²SCAN's by 0.28. Differences within a host missed by 0.14 eV, which is 90% of their mean size, though those over 0.2 eV had the right sign in 93% of pairs. The only three in oxides (Ga₂O₃ and ZnO) were all about 0.4 eV too shallow (34 to 71% of their depth). HSE06's gaps of GaN and AlN are 8% too narrow, and the other hybrids' 5 to 16% too wide. Oxides' gaps may be further off.", "relaxation_energies": "Missed. 20 were too large by 0.17 eV on average (53% of the measured mean), as an offset and not a factor, and the other hybrids' were larger still. In GaN about 0.07 eV of that comes from how the measured ones are defined. Changes within a host were good to 28%, and those over 0.1 eV had the right sign in 96% of pairs. Ten phonon energies were 37% too low, largely as they leave out the ions beyond the cell.", "light": "Missed. All 16 energies were too low, by 0.45 eV on average (17%; DD-r²SCAN's missed by 12% and HISS's by 11%) and by up to 1.3 in ZnO, though changes over 0.2 eV within a host all had the right sign. Ten widths in GaN were within 11% on average, but their order was unreliable.", "cross_sections": "Missed badly. 30 of 44 got a value. The 16 that release under three times their relaxation energy were off by a median factor of 10, and by up to 10⁵. The other 14 were off by a median factor of about 6,000, and by up to 10¹⁰ or more, nearly all too low, as were all 7 at attractive centres.", "barriers": "Missed. The cross-sections' own had a value for only 11, which missed by 0.02 eV on average, or as much as their size. Of the 16 classical barriers on the curves, 8 were under 0.1 eV, and the rest were 0.12 to 2.3 eV. So a high barrier or a small cross-section here doesn't show that the real capture is slow."}, "known_error": "A random sample, of 69 levels of 25 defects, was repeated in HSE06 in a cell about twice as large, at one k-point. In gaps over 2 eV the levels moved by 0.3% of the gap on average, the relaxation energies by 1.5% of their mean and the barriers by 5% of theirs. In narrower gaps those were 1.3%, 7% and 27%, the last mostly in a few cases. Cross-sections typically moved under twofold, but at worst by over 10⁵ (in Ge). By the later, fuller set of those repeats, about one in nine distances between the minima, and one in seven Huang–Rhys factors, moved by 10% or more. Searching 26 crossings in all coordinates changed their barriers by about 20% of their mean, and lowered 5 by over 0.1 eV. In a small cell, VASP's HSE06 repeated 172 sums of the two relaxation energies to 0.3% of their mean in the wider gaps, and to 0.5% in the narrower. In one more it ended in another electronic state, and was 55% higher. A barrier that rests on an extended curve is rough. Searching 61 defects again, with three times the random moves, found a lower state at 7 of their 183 stable charges (4%).", "definitions": "Q is the mass-weighted distance along the straight line from the higher charge's minimum (x = 0) to the lower's (x = 1). A charge's relaxation energy is its energy at the other's structure above its own minimum. Its phonon energy is from the cell's curvature along Q about that minimum, and its Huang–Rhys factor counts the phonons in its relaxation. A barrier on the curves is the least classical energy at which the two states meet, with the carrier at its band's edge. Tunnelling or a crossing off the line can make a real activation energy far lower, and a repulsive centre's field adds to it. Marcus's is (released − λ)²/4λ, for the mean relaxation energy λ, where the two are within twofold. A capture is inverted if it releases more than the final charge's relaxation energy. Light's energies are vertical ones, between the level and that band's edge. They're given where they lie in the gap and both charges keep the carrier on the defect, and don't show that it glows. A width is at half height, for a Gaussian. It takes one vibration along the line for all those in the cell, and so is narrower than they would give wherever soft and stiff ones both take part. A cross-section is for direct capture by many phonons alone, into one final structure, and is the coefficient over √(3kT/m), with the density-of-states mass. It leaves out capture through excited or hydrogen-like states, other vibrations, Auger capture and light, so a real one can be far larger. The carrier is taken to be in its band, though many oxides trap holes by themselves. A host's atom between the sites, with an empty site beside it, has sometimes just swung aside by about 1 Å, with its bonds whole. A small v is a vacancy.", "notes_with_values_in_HSE06_unless_they_name_another_method": ["In this host HSE06 traps a hole with no defect, about 0.11 eV from its band's edge. So a defect binds one only by as much as its level is deeper than that.", "Some of these results are doubtful; see the notes after them."], "band_gap_eV": {"HSE06": 5.72, "DD-r²SCAN": 6.58, "HISS": 6.58, "r²SCAN": 4.59}, "level_above_valence_band_eV": {"HSE06": 4.5, "DD-r²SCAN": 4.95, "HISS": 5.18, "r²SCAN": 1.38}, "distance_between_the_minima_u½Å": {"HSE06": 3.54, "DD-r²SCAN": 3.64, "HISS": 3.63, "r²SCAN": 5.57}, "longest_move_of_an_atom_Å": {"HSE06": 0.28, "DD-r²SCAN": 0.29, "HISS": 0.29, "r²SCAN": 0.61}, "part_of_each_relaxation_energy_from_ions_beyond_the_cell_eV": 0.28, "states": [{"charge": 1, "net_spin_μB": 0, "structure_in_HSE06": "One Ba lies 0.55 Å from a 7-fold site of Hf, with 8 O at 2.35 to 3.37 Å and 1 N at 3.01 Å. One N lies between the sites, with 2 O at 1.44 to 1.46 Å, 2 Hf at 2.21 to 2.51 Å and 1 Ba at 3.01 Å. A 3-fold site of O is empty, 1.54 Å from the Ba and 2.14 Å from the N. Those two atoms are 3.01 Å apart.", "relaxation_energy_eV": {"HSE06": 1.14, "DD-r²SCAN": 1.19, "HISS": 1.24, "r²SCAN": 1.74}, "phonon_energy_meV": {"HSE06": 24, "DD-r²SCAN": 24, "HISS": 24, "r²SCAN": 56}, "Huang_Rhys_factor": {"HSE06": 39.0, "DD-r²SCAN": 41.0, "HISS": 42.0, "r²SCAN": 29.0}}, {"charge": 0, "net_spin_μB": 1, "structure_in_HSE06": "One Ba lies 0.46 Å from a 7-fold site of Hf, with 7 O at 2.36 to 3.01 Å and 1 N at 3.09 Å. One N lies between the sites, with 2 O at 1.45 to 1.49 Å, 2 Hf at 2.22 to 2.40 Å and 1 Ba at 3.09 Å. A 3-fold site of O is empty, 1.63 Å from the Ba and 2.15 Å from the N. Those two atoms are 3.09 Å apart.", "relaxation_is_a_rough_one_from_an_extended_curve_in": "r²SCAN", "relaxation_energy_eV": {"HSE06": 1.1, "DD-r²SCAN": 1.18, "HISS": 1.21, "r²SCAN": 3.66}, "phonon_energy_meV": {"HSE06": 25, "DD-r²SCAN": 25, "HISS": 26, "r²SCAN": 28}, "Huang_Rhys_factor": {"HSE06": 36.0, "DD-r²SCAN": 39.0, "HISS": 39.0, "r²SCAN": 120.0}}], "electron_capture": {"reaction": "Ba_Hf–N_O(+1) + e⁻ → Ba_Hf–N_O(0)", "centre": "attractive", "energy_released_eV": {"HSE06": 1.22, "DD-r²SCAN": 1.63, "HISS": 1.4, "r²SCAN": 3.21}, "barrier_rests_on_an_extended_curve_in": "HSE06, DD-r²SCAN, HISS and r²SCAN", "barrier_on_the_curves_eV": {"HSE06": 0.0, "DD-r²SCAN": 0.05, "HISS": 0.01, "r²SCAN": 0.03}, "Marcus's_barrier_eV": {"HSE06": 0.0, "DD-r²SCAN": 0.04, "HISS": 0.01}, "emitted_light_eV": {"HSE06": 0.12, "DD-r²SCAN": 0.46, "HISS": 0.19}, "absorbed_light_that_frees_the_carrier_eV": {"HSE06": 2.36, "DD-r²SCAN": 2.82, "HISS": 2.63}, "doubts_on_the_cross_section": "A value over 2.7e-14 cm² passes what s-wave scattering allows at 300 K, so it only shows that the capture is very fast.", "direct_multiphonon_cross_section_at_300_K_cm²": {"HSE06": 2.5e-13, "DD-r²SCAN": 7.4e-14, "HISS": 2.2e-13}, "its_range_among_the_hybrids_in_decades": 0.5, "in_HSE06": {"coupling_eV_per_u½Å": 0.027, "coupling_taken_at": "Ba_Hf–N_O(0)", "Sommerfeld_factor_at_300_K": 10.0, "coefficient_at_300_K_cm³_per_s": 2.3e-06, "cross_section_cm²": {"150 K": 5.3e-13, "450 K": 1.5e-13}, "its_activation_energy_near_300_K_eV": -0.03}}, "hole_capture": {"reaction": "Ba_Hf–N_O(0) + h⁺ → Ba_Hf–N_O(+1)", "centre": "neutral", "energy_released_eV": {"HSE06": 4.5, "DD-r²SCAN": 4.95, "HISS": 5.18, "r²SCAN": 1.38}, "barrier_on_the_curves_eV": {"HSE06": "over 2.5", "DD-r²SCAN": "over 2.5", "HISS": "over 2.5", "r²SCAN": 0.08}, "Marcus's_barrier_eV": {"HSE06": "over 2.5", "DD-r²SCAN": "over 2.5", "HISS": "over 2.5"}, "emitted_light_eV": {"HSE06": 3.36, "DD-r²SCAN": 3.76, "HISS": 3.94}, "its_width_at_0_K_eV": {"HSE06": 0.49, "DD-r²SCAN": 0.5, "HISS": 0.51}, "absorbed_light_that_frees_the_carrier_eV": {"HSE06": 5.6, "DD-r²SCAN": 6.12, "HISS": 6.39}, "doubts_on_the_cross_section": "In HSE06 the capture releases over three times its relaxation energy, where one vibration gives far too little, and other routes usually take over.", "direct_multiphonon_cross_section_at_300_K_cm²": {"HSE06": "under 1e-24", "DD-r²SCAN": "under 1e-24", "HISS": "under 1e-24"}, "in_HSE06": {"coupling_eV_per_u½Å": 0.0021, "coupling_taken_at": "Ba_Hf–N_O(+1)", "Sommerfeld_factor_at_300_K": 1.0}}, "agreement_between_methods": {"the_level_lies": {"in the gap's upper half": "HSE06, DD-r²SCAN and HISS", "in the gap's lower half": "r²SCAN"}, "the_lower_barrier_on_the_curves_is": {"the electron's": "HSE06, DD-r²SCAN, HISS and r²SCAN"}, "the_electron's_capture_is": {"inverted": "HSE06, DD-r²SCAN and HISS", "not inverted": "r²SCAN"}, "the_hole's_capture_is": {"inverted": "HSE06, DD-r²SCAN and HISS", "not inverted": "r²SCAN"}, "range_of_λ_among_the_hybrids_as_percent_of_its_mean": 9}, "atoms_in_HSE06": {"orbital_that_takes_the_carrier": "By Löwdin's projections at x = 0.5 and one k-point, which can make like atoms differ, it has 30% on Hf2 (mostly d), 24% on Hf3 (mostly d) and 15% on Ba1 (mostly d), and 4% on the half of the atoms that is furthest from the defect.", "bonds_and_near_distances_that_change_most_Å_from_+1_to_0": ["Hf2–Hf3 3.85 → 3.58", "Hf4–O3 2.336 → 2.145", "O6–Ba1 2.862 → 3.013", "O10–Hf2 2.059 → 2.202", "Hf2–N1 2.507 → 2.403", "Hf3–N1 3.108 → 3.007", "O2–Ba1 3.366 → 3.459"], "columns": "atom | place at x = 0, in Å from the defect's middle | move to x = 1, in Å | moments at x = 0 and 1, in μB | Bader charges likewise", "nearest_atoms": ["Ba1 | -0.70 1.08 -0.60 | -0.08 0.03 -0.01 | 0.00 0.17 | 1.56 1.45", "N1 | 0.11 -1.43 0.85 | 0.03 0.01 0.03 | 0.00 0.04 | -0.23 -0.26", "O1 | -0.10 -2.79 1.26 | -0.03 -0.03 0.03 | 0.00 0.03 | -0.95 -0.97", "O2 | 0.28 -0.69 2.09 | 0.00 -0.02 0.04 | 0.00 0.01 | -0.98 -0.97", "Hf1 | -1.73 -1.55 2.07 | 0.00 -0.01 0.00 | 0.00 0.00 | 2.71 2.71", "O3 | 2.62 -0.10 0.58 | 0.25 -0.06 0.12 | 0.00 0.05 | -1.43 -1.45", "Hf2 | 1.82 -1.40 -0.98 | -0.05 0.11 0.11 | 0.00 0.29 | 2.73 2.47", "O4 | 0.06 3.21 -1.23 | 0.00 0.02 -0.01 | 0.00 0.00 | -1.34 -1.34", "O5 | -1.97 -0.27 -2.11 | -0.02 -0.01 -0.03 | 0.00 0.00 | -1.38 -1.39", "O6 | 0.86 -0.33 -2.53 | 0.02 -0.05 -0.09 | 0.00 0.02 | -1.40 -1.39", "Hf3 | 1.47 1.18 1.85 | 0.02 -0.07 -0.09 | 0.00 0.22 | 2.69 2.55", "O7 | 0.11 -2.44 -1.39 | -0.03 0.05 0.04 | 0.00 0.00 | -1.34 -1.34", "O8 | -0.31 1.96 1.75 | 0.01 0.00 -0.03 | 0.00 0.00 | -1.34 -1.35", "O9 | -2.47 -0.23 0.72 | -0.02 -0.02 0.01 | 0.00 0.00 | -1.37 -1.37", "Hf4 | 3.57 -1.61 2.08 | 0.02 -0.01 0.01 | 0.00 0.01 | 2.77 2.76", "O10 | 2.85 -2.73 -2.17 | 0.00 0.01 0.01 | 0.00 0.01 | -1.39 -1.40"]}, "curves_in_HSE06": {"columns": "x | Q in u½Å | the cell's energy in eV above its own minimum, of Ba_Hf–N_O(+1) | of Ba_Hf–N_O(0). Brackets mark a point that the curve leaves out, as one charge's electrons are changing their state there or before it, and a dash one that wasn't obtained.", "points": ["-1.72 | -6.07 | 2.615 | –", "-1.27 | -4.51 | 1.409 | –", "-0.84 | -2.97 | 0.604 | –", "-0.41 | -1.44 | 0.140 | (1.303)", "0.00 | 0.00 | 0.000 | 0.816", "0.25 | 0.88 | 0.053 | 0.481", "0.50 | 1.77 | 0.212 | 0.221", "0.75 | 2.65 | 0.478 | 0.057", "1.00 | 3.54 | 0.853 | 0.000", "1.39 | 4.94 | 1.675 | 0.150", "1.79 | 6.32 | 2.778 | 0.610", "2.18 | 7.71 | 4.184 | 1.409", "2.58 | 9.15 | 5.957 | 2.609"]}, "host_crystal": {"primitive_cell_Å": ["5.1136 0.0000 -0.0068", "0.0000 5.1816 0.0000", "-0.8647 0.0000 5.2237"], "supercell_matrix": [[-1, 2, -1], [1, 2, 1], [2, -1, -1]], "nearest_image_Å": 12.4, "means_over_directions_in_r²SCAN": {"optical_permittivity": 4.55, "static_permittivity": 17.6, "mean_longitudinal_optical_phonon_meV": 83}, "masses_of_one_band_and_valley_in_HSE06": {"electron": {"density_of_states": 1.6, "harmonic_mean": 1.3}, "hole": {"density_of_states": 3.1, "harmonic_mean": 2.7}}}, "notes_on_the_results": {"notes_with_values_in_HSE06_unless_they_name_another_method": ["In Ba_Hf–N_O(+1), N has left its site.", "Ba_Hf–N_O(+1) is never the lowest charge (a negative U), by at least 0.04 eV: +2 and -1 are equal at 2.00 eV from the valence band's edge.", "At the other charge's structure Ba_Hf–N_O(+1) has a lower electronic state than the one whose values are given: by 0.28 eV in r²SCAN (net spin 2 μB).", "This Ba_Hf–N_O(0) lies 2.49 eV above the lowest that was found at that charge, which is no longer the defect as it's named. The level between the two charges' lowest states is at 2.01 eV from the valence band's edge.", "In Ba_Hf–N_O(0), N has left its site.", "Ba_Hf–N_O(0) is never the lowest charge (a negative U), by at least 0.04 eV: +2 and -1 are equal at 2.00 eV from the valence band's edge.", "In r²SCAN an atom ended over 0.25 Å from its start, so the values are for another structure than HSE06's.", "In r²SCAN an atom moves by over 0.6 Å, so one straight vibration describes the change only roughly."]}, "run_times": ["HSE06 relaxation and search for lower electronic states in our DFT code, 4 runs (144 atoms): 32 to 235 s each on one H100.", "HSE06 in our DFT code: both charges' relaxations, the points of both curves, and the searches for lower electronic states (144 atoms): 206 s on one H100.", "HSE06 relaxation of the perfect supercell, and band edges in the primitive cell, in our DFT code (144 atoms): 19 s on one H200.", "HSE06 electron–phonon couplings with the band edges in our DFT code (144 atoms): 160 s on one H100.", "DD-r²SCAN in our DFT code: both charges' relaxations, the points of both curves, and the searches for lower electronic states (144 atoms): 269 s on one H100.", "DD-r²SCAN relaxation of the perfect supercell, and band edges in the primitive cell, in our DFT code (144 atoms): 17 s on one H200.", "HISS in our DFT code: both charges' relaxations, the points of both curves, and the searches for lower electronic states (144 atoms): 296 s on one H100.", "HISS relaxation of the perfect supercell, and band edges in the primitive cell, in our DFT code (144 atoms): 49 s on one H200.", "r²SCAN in our DFT code: both charges' relaxations, the points of both curves, and the searches for lower electronic states (144 atoms): 2,599 s on 32 vCPUs (Intel Xeon Platinum 8375C).", "r²SCAN relaxation of the perfect supercell, and band edges in the primitive cell, in our DFT code (144 atoms): 20 s on 32 vCPUs (AMD EPYC)."]}